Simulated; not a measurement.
{"formula": "La3NiPt2Zn3", "space_group": "P-62m", "property": "orbital make-up of the electronic states", "method": {"name": "r²SCAN, with Löwdin's projections of the states", "program": "our DFT code", "known_error": "In our tests on 61 crystals, our DFT code and VASP agreed within 0.05 eV on a centre and 1 point on a share nine times in ten, but another choice of orbitals often changes a share by 10 to 60% of itself, and typically moves a centre by 0.1 eV, or by 0.3 for an early metal's d and 0.7 for a metal's p."}, "notes": ["Our DFT code projects the states on free atoms' orbitals, made orthogonal by Löwdin's method, and our own script averages over energy, so counts and shares are approximate.", "A shell's centre is the mean energy of the middle 80% of its filled states, over all its element's atoms, and its marks are the means around their 10% and 90% points. Its count includes its share of the bonds, so a formally empty shell has one too.", "In our tests against measurement (in arXiv:1505.05245 and arXiv:2007.11150), r²SCAN put the d states of Zn and Cd 1.6 to 3.2 eV too high.", "Energies are from the Fermi level, and states are counted down to −12 eV, or −17 for La 5d and Zn 3d. A shell may have gaps between its marks, so its centre is a mean and needn't be a level. Weight in a distant band can pull a mark far out, and the centre too.", "Densities of states are of both spins, and are converged to about 5%, except beside narrow peaks and in dips. Those at the Fermi level are averaged over about 0.1 eV, so beside a steep edge they take in its tail.", "The rest of the states lies in shells that aren't named, such as most elements' outer s, or in no orbital, as between the atoms. Most metals' empty p shells aren't projected on, so their neighbours' counts and shares take in part of that weight.", "The d shell of La is wide enough to take in part of the neighbours' states, so its weight in the filled states and at the Fermi level can be too high.", "The f shell of La is empty in the free atom, so its count is mixed in from other states, and its weight in the filled states and at the Fermi level depends much on the projection.", "These states are calculated without spin–orbit coupling, which would split Pt 5d."], "values": {"filled_shells": {"La 5d": {"electrons_per_atom": 2.4, "centre_eV": -2.6, "lower_mark_eV": -5.2, "upper_mark_eV": -0.3}, "La 4f": {"electrons_per_atom": 0.2, "centre_eV": -2.15, "lower_mark_eV": -4.2, "upper_mark_eV": -0.2}, "Ni 3d": {"electrons_per_atom": 9.0, "centre_eV": -1.64, "lower_mark_eV": -2.4, "upper_mark_eV": -1.0}, "Pt 5d": {"electrons_per_atom": 8.9, "centre_eV": -3.53, "lower_mark_eV": -4.3, "upper_mark_eV": -2.7}, "Zn 3d": {"electrons_per_atom": 10.0, "centre_eV": -7.23, "lower_mark_eV": -7.5, "upper_mark_eV": -7.0}}, "states_at_the_fermi_level_per_eV_per_atom": 0.71, "mean_states_per_eV_per_atom_in_ranges_from_the_fermi_level": {"−1.5 to 0 eV": 0.64, "−0.3 to 0 eV": 0.68, "0 to 0.3 eV": 0.6, "0 to 1.5 eV": 0.63}, "shares_at_the_fermi_level_percent": {"La 5d": 46, "Ni 3d": 9, "La 4f": 6, "Pt 5d": 5, "the rest": 34}, "states_at_the_fermi_level_per_eV_per_atom_of_its_element": {"La 5d": 0.99, "La 4f": 0.13, "Ni 3d": 0.59, "Pt 5d": 0.15, "Zn 3d": 0.008}}, "structure": {"cell": {"a": 7.411, "c": 4.011}, "sites": [["La", "3f", 0.4094, 0, 0], ["Ni", "1a", 0, 0, 0], ["Pt", "2d", "1/3", "2/3", 0.5], ["Zn", "3g", 0.7829, 0, 0.5]], "relaxed_in": "r²SCAN", "starting_structure": "a calculated one from the Open Quantum Materials Database"}, "ground_state": {"method": "r²SCAN", "program": "our DFT code", "energy_above_hull_meV_per_atom": 16, "magnetic_order": "none"}, "notes_on_the_results": {"notes": ["Within 1.5 eV of the Fermi level the density of states, per eV and atom and averaged over about 0.1 eV, is highest (1.26) at −1.35 eV. It stays above half of that from −1.53 to −0.98 eV, which reaches beyond those 1.5 eV. Within 1.5 eV of the Fermi level it is lowest (0.30) at −0.75 eV."]}, "run_times": {"this_property": ["Our DFT code, r²SCAN single point with density of states (9 atoms, 324 k-points, 1,600-point k-mesh for the density of states): 31 s on 16 vCPUs (AMD EPYC)."]}}